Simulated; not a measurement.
{"formula": "KW3Cl9", "space_group": "P-31m", "property": "Bader charges", "method": {"name": "r²SCAN+U (U = 3 eV on W), with Bader's analysis of the density", "program": "our DFT code", "known_error": "In our tests on over 100 crystals, our DFT code's and VASP's mean charges of an element differed by 0.01 e in the median, and by about 0.3 e at most, in perchlorates, where our DFT code's match a calculation with all the electrons."}, "notes": ["Sites are numbered by element in the order of the structure's list, and are given only where an element's atoms differ by 0.05 e or more.", "A Bader charge is not an oxidation state: in a salt it's usually smaller, and in an alloy it also counts how the atoms share the space.", "Our own script averages the atoms' charges, and gives any maximum of the density on a bond between two like atoms of a non-metal or metalloid to those atoms.", "The values leave out spin–orbit coupling.", "The remaining notes are on the crystal's structure and ground state.", "The gap in r²SCAN+U may be too narrow, but a U on Mo or W can also open a gap in a crystal that is really a metal.", "The magnetic orders were compared without spin–orbit coupling, which is strong on W, and can change which is lowest.", "r²SCAN+U can choose the wrong magnetic order, or give one to a crystal that really has none."], "caution": "The crystal's structure or ground state is in some doubt; see the notes after the results.", "values": {"mean_charges_e": {"K": 0.9, "W": 1.48, "Cl": -0.59}, "charges_of_unlike_sites_e": {"Cl1": -0.56, "Cl2": -0.58, "Cl3": -0.65}, "mean_basin_volumes_Å3": {"K": 24.4, "W": 14.8, "Cl": 29.2}}, "structure": {"cell": {"a": 9.466, "c": 8.687}, "sites": [["K", "2c", "1/3", "2/3", 0], ["W", "6k", 0.1908, 0, 0.3531], ["Cl", "6j", 0.2091, 0.7909, 0.5], ["Cl", "6k", 0.2091, 0, 0.8229], ["Cl", "6k", 0.4004, 0, 0.191]], "relaxed_in": "r²SCAN+U (U = 3 eV on W)", "starting_structure": "a measured one from the Crystallography Open Database"}, "ground_state": {"method": "r²SCAN+U", "program": "our DFT code", "energy_above_hull_meV_per_atom": 140, "magnetic_order": "antiferromagnetic"}, "notes_on_the_results": {"notes": ["The remaining notes are on the crystal's structure and ground state.", "Its volume ends 6% larger than in the measured structure from which it began, which is beyond the usual error.", "An estimate puts this formula's other structure higher. It rests on a stored DFT result in our DFT code's r²SCAN+U.", "The lowest calculated mixture of competing phases rests on the fitted energy of W, with which that metal's compounds are usually off by 0.1 eV for each of its atoms, and seldom by over 0.3. Alloys and other metal-rich compounds of W are left out in r²SCAN+U, and one of them might lower the mixture.", "In its magnetic order, a distortion shifts atoms by up to 0.09 Å, which is averaged out in the structure that is given.", "A U works against bonds between atoms of Mo or W, and favours moments in their place: in our tests with r²SCAN, it removed the pairs of MoO₂'s measured structure, and took the real La₂Mo₂O₇ from 9 to 67 meV per atom above the hull. Here such atoms have moments and lie near enough to bond, so those moments, the structure and any gap may be false, and the crystal may seem more stable than it is."]}, "run_times": {"this_property": ["Our DFT code, r²SCAN+U single point with Bader charges (26 atoms, 64 k-points, spin-polarised): 2.5 min on 16 vCPUs (AMD EPYC)."]}}